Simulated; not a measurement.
{"series": "Monolayers with Lu on the site of a cation", "what_changes": "the host", "about": "These values are gathered from the members' own records, and the series may have further members that aren't given here. A pair of members is compared in the methods that have both. The methods disagree on it if two put it in opposite orders, each by more than any stated margin, and it's otherwise too close to tell if one is within that margin. Signs are counted likewise. A percentage is null where the mean size is within the margin. Agreement between methods doesn't show that they're right.", "quantities": [{"quantity": "the neutral defect's formation energy, with every element from its own phase, in eV", "methods_and_checks": ["Plane-wave DFT, of single defects or pairs in free-standing monolayers, in cells of 72 to 252 sites at Γ, with no spin–orbit coupling. Each charge's lowest shape and spin was searched for, and charged cells are corrected to a lone defect. HSE06, r²SCAN+rVV10 and rev-vdW-DF2 are relaxed on their own lattices. The screened hybrid, whose exact exchange follows the sheet's screening, is a single point on HSE06's structure. X_Y is X on a site of Y, v a vacancy, ad an adatom and i an interstitial. The levels missed their lab check, by about 15% of the gap against 12 that were measured on substrates, and ordered those no better than chance. HSE06's type of doping was right in 24 of 26 cases. No formation energy was checked against a measurement."], "members": [{"member": "Lu_Mo in MoS₂", "HSE06": 1.24, "r²SCAN+rVV10": 0.66, "rev-vdW-DF2": 0.97}, {"member": "Lu_W in WS₂", "HSE06": 0.96, "r²SCAN+rVV10": 0.38, "rev-vdW-DF2": 0.67}, {"member": "Lu_W in WSe₂", "HSE06": 0.06, "r²SCAN+rVV10": -0.42, "rev-vdW-DF2": -0.03}, {"member": "Lu_Mo in MoSe₂", "HSE06": 0.42, "r²SCAN+rVV10": 0.0, "rev-vdW-DF2": 0.4}, {"member": "Lu_Mo in MoTe₂", "HSE06": -0.45, "r²SCAN+rVV10": -0.68, "rev-vdW-DF2": -0.24}, {"member": "Lu_B in h-BN", "note": "The defect bends or strains the whole cell, so its energies depend on the cell's size, and a substrate would change them.", "HSE06": 2.97, "r²SCAN+rVV10": 2.79, "rev-vdW-DF2": 2.73}, {"member": "Lu_Hf in HfS₂", "note": "A carrier spreads over the cell, so this value depends on the cell's size. In r²SCAN+rVV10 it moves by +0.20 eV from Γ to the zone's boundary.", "HSE06": 0.99, "r²SCAN+rVV10": 0.57, "rev-vdW-DF2": 0.41}, {"member": "Lu_Pt in PtSe₂", "note": "Its reservoir is a metal that HSE06 suits poorly.", "HSE06": -2.32, "r²SCAN+rVV10": -2.85, "rev-vdW-DF2": -2.54}, {"member": "Lu_Pt in PtS₂", "note": "Its reservoir is a metal that HSE06 suits poorly.", "HSE06": -2.47, "r²SCAN+rVV10": -3.09, "rev-vdW-DF2": -2.82}], "agreement": {"margin": 0.1, "all methods": {"on_each_member's_sign": {"agree": 7, "disagree": 0, "too_close_to_tell": 2}, "on_each_pair's_order": {"agree": 33, "disagree": 1, "too_close_to_tell": 2}}, "r²SCAN+rVV10 against HSE06": {"on_each_member's_sign": {"agree": 7, "disagree": 0, "too_close_to_tell": 2}, "on_each_pair's_order": {"agree": 34, "disagree": 0, "too_close_to_tell": 2}, "mean_difference": -0.449, "mean_absolute_difference_as_percent_of_the_mean_size": 34.0, "mean_absolute_difference_in_changes_between_members_as_percent_of_their_mean_size": 8.9}, "rev-vdW-DF2 against HSE06": {"on_each_member's_sign": {"agree": 8, "disagree": 0, "too_close_to_tell": 1}, "on_each_pair's_order": {"agree": 34, "disagree": 0, "too_close_to_tell": 2}, "mean_difference": -0.206, "mean_absolute_difference_as_percent_of_the_mean_size": 19.1, "mean_absolute_difference_in_changes_between_members_as_percent_of_their_mean_size": 12.7}}}, {"quantity": "the (+1/0) level, in eV above the middle of each method's own gap", "methods_and_checks": ["Plane-wave DFT, of single defects or pairs in free-standing monolayers, in cells of 72 to 252 sites at Γ, with no spin–orbit coupling. Each charge's lowest shape and spin was searched for, and charged cells are corrected to a lone defect. HSE06, r²SCAN+rVV10 and rev-vdW-DF2 are relaxed on their own lattices. The screened hybrid, whose exact exchange follows the sheet's screening, is a single point on HSE06's structure. X_Y is X on a site of Y, v a vacancy, ad an adatom and i an interstitial. The levels missed their lab check, by about 15% of the gap against 12 that were measured on substrates, and ordered those no better than chance. HSE06's type of doping was right in 24 of 26 cases. No formation energy was checked against a measurement."], "members": [{"member": "Lu_Mo in MoS₂", "note": "HSE06's gap is 2.22 eV. At the charge +1, r²SCAN+rVV10 has another shape or spin than HSE06, and rev-vdW-DF2 starts from that.", "HSE06": -1.14, "screened hybrid": -1.11, "r²SCAN+rVV10": -1.05, "rev-vdW-DF2": -1.01}, {"member": "Lu_W in WS₂", "note": "HSE06's gap is 2.36 eV. At the charge +1, r²SCAN+rVV10 has another shape or spin than HSE06, and rev-vdW-DF2 starts from that.", "HSE06": -1.22, "screened hybrid": -1.2, "r²SCAN+rVV10": -1.12, "rev-vdW-DF2": -1.09}, {"member": "Lu_W in WSe₂", "note": "HSE06's gap is 2.08 eV. At the charge +1, r²SCAN+rVV10 has another shape or spin than HSE06, and rev-vdW-DF2 starts from that.", "HSE06": -1.15, "screened hybrid": -1.12, "r²SCAN+rVV10": -1.04, "rev-vdW-DF2": -0.99}, {"member": "Lu_Mo in MoSe₂", "note": "HSE06's gap is 1.98 eV. At the charge +1, r²SCAN+rVV10 has another shape or spin than HSE06, and rev-vdW-DF2 starts from that.", "HSE06": -1.1, "screened hybrid": -1.07, "r²SCAN+rVV10": -0.99, "rev-vdW-DF2": -0.94}, {"member": "Lu_Mo in MoTe₂", "note": "HSE06's gap is 1.57 eV.", "HSE06": -0.93, "screened hybrid": -0.88, "rev-vdW-DF2": -0.74}, {"member": "Lu_B in h-BN", "note": "HSE06's gap is 5.67 eV. The defect overlaps its images, so this value depends on the cell's size.", "HSE06": -3.29, "screened hybrid": -3.51}, {"member": "Lu_Hf in HfS₂", "note": "HSE06's gap is 2.18 eV. A carrier spreads over the cell at one of the two charges, so this value depends on the cell's size. In r²SCAN+rVV10 it moves by +0.11 eV from Γ to the zone's boundary.", "HSE06": -0.96, "screened hybrid": -1.17, "r²SCAN+rVV10": -1.52, "rev-vdW-DF2": -1.5}, {"member": "Lu_Pt in PtSe₂", "note": "HSE06's gap is 1.98 eV.", "HSE06": -0.96, "screened hybrid": -0.85, "r²SCAN+rVV10": -0.79, "rev-vdW-DF2": -0.68}, {"member": "Lu_Pt in PtS₂", "note": "HSE06's gap is 2.69 eV.", "HSE06": -1.21, "screened hybrid": -1.09, "r²SCAN+rVV10": -0.99, "rev-vdW-DF2": -0.89}], "agreement": {"margin": 0.1, "all methods": {"on_each_member's_sign": {"agree": 9, "disagree": 0}, "on_each_pair's_order": {"agree": 19, "disagree": 5, "too_close_to_tell": 12}}, "screened hybrid against HSE06": {"on_each_member's_sign": {"agree": 9, "disagree": 0}, "on_each_pair's_order": {"agree": 19, "disagree": 0, "too_close_to_tell": 17}, "mean_difference": -0.00444, "mean_absolute_difference_as_percent_of_the_mean_size": 6.9, "mean_absolute_difference_in_changes_between_members_as_percent_of_their_mean_size": 22.1}, "rev-vdW-DF2 against HSE06": {"on_each_member's_sign": {"agree": 8, "disagree": 0}, "on_each_pair's_order": {"agree": 11, "disagree": 5, "too_close_to_tell": 12}, "mean_difference": 0.104, "mean_absolute_difference_as_percent_of_the_mean_size": 22.0, "mean_absolute_difference_in_changes_between_members_as_percent_of_their_mean_size": 178.7}, "r²SCAN+rVV10 against HSE06": {"on_each_member's_sign": {"agree": 7, "disagree": 0}, "on_each_pair's_order": {"agree": 6, "disagree": 5, "too_close_to_tell": 10}, "mean_difference": 0.0343, "mean_absolute_difference_as_percent_of_the_mean_size": 17.6, "mean_absolute_difference_in_changes_between_members_as_percent_of_their_mean_size": 188.7}}}, {"quantity": "the (0/-1) level, in eV above the middle of each method's own gap", "methods_and_checks": ["Plane-wave DFT, of single defects or pairs in free-standing monolayers, in cells of 72 to 252 sites at Γ, with no spin–orbit coupling. Each charge's lowest shape and spin was searched for, and charged cells are corrected to a lone defect. HSE06, r²SCAN+rVV10 and rev-vdW-DF2 are relaxed on their own lattices. The screened hybrid, whose exact exchange follows the sheet's screening, is a single point on HSE06's structure. X_Y is X on a site of Y, v a vacancy, ad an adatom and i an interstitial. The levels missed their lab check, by about 15% of the gap against 12 that were measured on substrates, and ordered those no better than chance. HSE06's type of doping was right in 24 of 26 cases. No formation energy was checked against a measurement."], "members": [{"member": "Lu_Mo in MoS₂", "note": "HSE06's gap is 2.22 eV.", "HSE06": -0.09, "screened hybrid": -0.09, "r²SCAN+rVV10": -0.12, "rev-vdW-DF2": -0.19}, {"member": "Lu_W in WS₂", "note": "HSE06's gap is 2.36 eV.", "HSE06": -0.19, "screened hybrid": -0.18, "r²SCAN+rVV10": -0.2, "rev-vdW-DF2": -0.25}, {"member": "Lu_W in WSe₂", "note": "HSE06's gap is 2.08 eV. At the charge -1, r²SCAN+rVV10 has another shape or spin than HSE06, and rev-vdW-DF2 starts from that.", "HSE06": -0.13, "screened hybrid": -0.11, "r²SCAN+rVV10": -0.11, "rev-vdW-DF2": -0.16}, {"member": "Lu_Mo in MoSe₂", "note": "HSE06's gap is 1.98 eV. At the charge -1, r²SCAN+rVV10 has another shape or spin than HSE06, and rev-vdW-DF2 starts from that.", "HSE06": -0.05, "screened hybrid": -0.04, "r²SCAN+rVV10": -0.05, "rev-vdW-DF2": -0.12}, {"member": "Lu_Mo in MoTe₂", "note": "HSE06's gap is 1.57 eV.", "HSE06": -0.03, "screened hybrid": 0.0, "r²SCAN+rVV10": 0.0, "rev-vdW-DF2": -0.06}, {"member": "Lu_B in h-BN", "note": "HSE06's gap is 5.67 eV. In HSE06, the screened hybrid, r²SCAN+rVV10, rev-vdW-DF2 and r²SCAN+rVV10 with spin–orbit coupling electrons reach far into the cell's vacuum, so that state may not be bound.", "HSE06": 1.86, "screened hybrid": 2.03, "r²SCAN+rVV10": 1.57, "rev-vdW-DF2": 1.76}, {"member": "Lu_Hf in HfS₂", "note": "HSE06's gap is 2.18 eV. A carrier spreads over the cell, so this is a shallow, band-like level whose depth is mostly set by the cell's size, above all in the screened hybrid. In r²SCAN+rVV10 it moves by -0.19 eV from Γ to the zone's boundary.", "HSE06": -0.83, "screened hybrid": -0.86, "r²SCAN+rVV10": -0.59, "rev-vdW-DF2": -0.39}, {"member": "Lu_Pt in PtSe₂", "note": "HSE06's gap is 1.98 eV.", "HSE06": -0.19, "screened hybrid": -0.04, "r²SCAN+rVV10": 0.03, "rev-vdW-DF2": 0.14}, {"member": "Lu_Pt in PtS₂", "note": "HSE06's gap is 2.69 eV.", "HSE06": -0.28, "screened hybrid": -0.13, "r²SCAN+rVV10": -0.01, "rev-vdW-DF2": 0.08}], "agreement": {"margin": 0.1, "all methods": {"on_each_member's_sign": {"agree": 4, "disagree": 1, "too_close_to_tell": 4}, "on_each_pair's_order": {"agree": 17, "disagree": 6, "too_close_to_tell": 13}}, "screened hybrid against HSE06": {"on_each_member's_sign": {"agree": 5, "disagree": 0, "too_close_to_tell": 4}, "on_each_pair's_order": {"agree": 18, "disagree": 0, "too_close_to_tell": 18}, "mean_difference": 0.0567, "mean_absolute_difference_as_percent_of_the_mean_size": 15.6, "mean_absolute_difference_in_changes_between_members_as_percent_of_their_mean_size": 13.0}, "r²SCAN+rVV10 against HSE06": {"on_each_member's_sign": {"agree": 4, "disagree": 0, "too_close_to_tell": 5}, "on_each_pair's_order": {"agree": 17, "disagree": 1, "too_close_to_tell": 18}, "mean_difference": 0.05, "mean_absolute_difference_as_percent_of_the_mean_size": 30.4, "mean_absolute_difference_in_changes_between_members_as_percent_of_their_mean_size": 29.8}, "rev-vdW-DF2 against HSE06": {"on_each_member's_sign": {"agree": 4, "disagree": 1, "too_close_to_tell": 4}, "on_each_pair's_order": {"agree": 17, "disagree": 6, "too_close_to_tell": 13}, "mean_difference": 0.0822, "mean_absolute_difference_as_percent_of_the_mean_size": 41.6, "mean_absolute_difference_in_changes_between_members_as_percent_of_their_mean_size": 36.8}}}]}